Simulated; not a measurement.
{"formula": "InH3Br6", "space_group": "R-3", "property": "electric field gradients and quadrupole couplings", "method": {"name": "r²SCAN+rVV10", "program": "dft", "known_error": "In our tests on 74 crystals, 83 quadrupole couplings of various elements lay typically 10% from the measured ones, and within 25% four times in five, though small ones can be far off."}, "notes": ["The gradients are for atoms at rest. Vzz is the tensor's principal value of largest size. A coupling is the size of eQVzz/h, for the isotope's tabulated quadrupole moment Q (Stone, IAEA, INDC(NDS)-0833, 2021). A site's number counts its element's sites in the structure's order.", "Spin–orbit coupling is left out, which can move the gradients at and beside In. In our tests it moved some heavy elements' by next to nothing, and Bi's in Bi₂Se₃ by over half.", "Our tests had no ²H.", "The remaining notes are on the crystal's structure and ground state.", "The gap of a halide in r²SCAN+rVV10 is typically 25 to 35% too narrow, by our tests."], "values": {"sites": {"In1": {"Vzz_1e21_V_per_m2": 0.8, "asymmetry": 0.0, "isotope": "115In", "quadrupole_coupling_size_MHz": 15.0, "highest_NQR_line_MHz": 2.49}, "In2": {"Vzz_1e21_V_per_m2": 0.062, "asymmetry": 0.0, "isotope": "115In", "quadrupole_coupling_size_MHz": 1.16, "highest_NQR_line_MHz": 0.193}, "H": {"Vzz_1e21_V_per_m2": 0.47, "asymmetry": 0.08, "isotope": "2H", "quadrupole_coupling_size_MHz": 0.032, "highest_NQR_line_MHz": 0.025}, "Br1": {"Vzz_1e21_V_per_m2": -30.6, "asymmetry": 0.58, "Vzz_axis": "at 89° to the line to its nearest atom, an H", "isotope": "79Br", "quadrupole_coupling_size_MHz": 229, "highest_NQR_line_MHz": 121}, "Br2": {"Vzz_1e21_V_per_m2": -32.2, "asymmetry": 0.55, "Vzz_axis": "at 90° to the line to its nearest atom, an H", "isotope": "79Br", "quadrupole_coupling_size_MHz": 240, "highest_NQR_line_MHz": 126}}}, "structure": {"cell": {"a": 12.395, "c": 11.588}, "sites": [["In", "3a", 0, 0, 0], ["In", "3b", 0, 0, 0.5], ["H", "18f", 0.0895, 0.1815, 0.2471], ["Br", "18f", 0.0116, 0.1851, 0.3692], ["Br", "18f", 0.0195, 0.8288, 0.1272]], "relaxed_in": "r²SCAN+rVV10", "starting_structure": "a calculated one from the Alexandria database"}, "ground_state": {"method": "r²SCAN+rVV10", "program": "dft", "energy_above_hull_meV_per_atom": 54, "magnetic_order": "none"}, "notes_on_the_results": {"notes": ["By Löwdin's projections, Br1's p orbital along the axis of Vzz holds 1.96 electrons, and the two across it 1.66 each on average; Br2's p orbital along the axis of Vzz holds 1.96 electrons, and the two across it 1.64 each on average. These counts move charge from anions to cations, so they compare only between sites with like neighbours, and to about 0.03 electron. In our tests such counts followed large changes of a gradient, but not always those of about 10%."]}, "run_times": {"this_property": ["r²SCAN+rVV10 single point with electric field gradients (20 atoms, 100 k-points): 8 s on 16 vCPUs (Intel Xeon).", "r²SCAN+rVV10 single point (20 atoms, 100 k-points): 10 s on 16 vCPUs (Intel Xeon).", "Together these used 4.8 vCPU-minutes."]}}